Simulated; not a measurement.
{"material": "ScNi₂Ga on 3C-SiC(110)", "family": "contacts to silicon carbide", "design": {"semiconductor": "3C-SiC", "face": "(110)", "contact": "ScNi2Ga"}, "name": "ScNi₂Ga on 3C-SiC(110)", "semiconductor": "3C-SiC", "semiconductor_face": "(110)", "contact": "ScNi2Ga", "contact_structure": "relaxed from COD 1523490", "contact_space_group": "Fm-3m", "spin": "none, so any magnetic order is left out", "terminating_element": null, "segregated_element": null, "method": "Periodic cells of alternating semiconductor and contact, each with two interfaces and its own orientation of the contact, which takes the strain. The learned potential PET-MAD chose each cell's endings and arrangement. Our DFT code then relaxed all but the semiconductor's middle in r²SCAN (PAW, 480 eV). A barrier joins r²SCAN's Fermi level to the bulk's HSE06 band edges through the electrostatic potential in that middle, with spin–orbit coupling in the valence edge. It and the interface energy are means of the cell's two interfaces. The interface energy is against the bulk semiconductor and the strained contact, whose strain energy is the learned potential's, at the chemical potentials given, which are in the middle of any range that is left free, and against the pure element for any added atoms. That with no reservoir has each cell at the potentials that favour it least, of those that the two crystals allow. A relaxation has settled once its forces are under 0.12 eV/Å and the next step promises under 0.03 eV, or once they are under 0.35 eV/Å and two steps have gained under 0.03 eV.", "check_against_measurements": {"summary": "This method failed its comparison with measurements on such contacts. Against 8 published barriers of cleanly laid or reacted contacts on bare 6H-SiC, it was 0.39 eV off (root mean square), and 0.18 eV too high on average. Seven more, on oxygen-covered 3C-SiC, were 0.71 eV too low. Over all 15, the difference between two contacts was 0.51 eV off, which is worse than the 0.41 eV of predicting none, and had the right sign in only 12 of 23 pairs that differ by 0.2 eV or more. Most compounds, and interface energies, are unchecked. The calculated gaps are 0.11 to 0.14 eV under the measured ones in Hara's thesis (Kyoto University). So these values are this method's, and aren't known to be a real contact's.", "properties": {}}, "notes": ["every interface is clean and at 0 K; the search lets the outer 3 to 4 Å of each crystal mix, which for a reactive metal can take up most or all of the contact, as that may be only 11 Å thick", "the search is short and can miss the lowest arrangement, and the barriers have no image lowering or band bending", "the k-mesh is shifted to leave out the zone's centre, so states at a band's very edge aren't sampled; a negative barrier means that the Fermi level lies in the band, and its size is rough", "VASP supplied the band edges' small steps from the k-mesh to the true extrema, and the spin–orbit shift"], "electron_barrier_eV": 0.52, "hole_barrier_eV": 1.7, "hse06_band_gap_eV": 2.22, "interface_energy_J_per_m2": 1.66, "interface_energy_with_no_reservoir_J_per_m2": 1.82, "values_are": "means over the cells", "cells_without_a_result": 0, "barrier_standard_error_eV": 0.19, "barrier_standard_error_is": "from the 0.27 eV by which such a contact's cells usually scatter", "chemical_potentials_against_the_elements_eV": {"Si": -0.36, "C": -0.36, "Sc": -0.76, "Ni": -0.38, "Ga": -0.76}, "cells": [{"contact_face": "(110)", "contact_strains_percent": [2.8, 2.8], "area_angstrom2": 53.6, "formula": "C48Ga14Ni28Sc14Si48", "electron_barrier_eV": 0.34, "hole_barrier_eV": 1.88, "interface_energy_J_per_m2": 1.63, "k_mesh": [4, 4, 1], "largest_force_eV_per_angstrom": 0.104, "relaxation_settled": true, "thickest_mixed_layer_angstrom": 0.0, "contact_atoms": 56, "contact_atoms_over_3.6_angstrom_from_the_semiconductors": 40, "structure_from_the_learned_potential": {"lattice_angstrom": [[6.157, 4.354, 0.0], [-6.157, 4.354, 0.0], [1.534, 2.16, 32.906]], "species": ["Sc", "Sc", "Ga", "Ga", "Ni", "Ni", "Ni", "Ni", "Ga", "Ga", "Ni", "Ni", "Ni", "Ni", "Sc", "Sc", "C", "C", "C", "C", "Si", "Si", "Si", "Si", "Si", "Si", "Si", "Si", "C", "C", "C", "C", "Si", "C", "Si", "C", "Si", "C", "Si", "C", "Si", "C", "Si", "C", "Si", "C", "Si", "C", "Si", "C", "Si", "C", "Si", "C", "Si", "C", "Si", "C", "Si", "C", "Si", "C", "Si", "C", "Si", "C", "Si", "C", "Si", "C", "Si", "C", "Si", "C", "Si", "C", "Si", "C", "Si", "C", "Si", "C", "Si", "C", "Si", "C", "Si", "C", "Si", "C", "Si", "C", "Si", "C", "Si", "C", "C", "C", "C", "C", "Si", "Si", "Si", "Si", "Si", "Si", "Si", "Si", "C", "C", "C", "C", "Sc", "Sc", "Ni", "Ni", "Ni", "Ni", "Ga", "Ga", "Ni", "Ni", "Ni", "Ni", "Ga", "Ga", "Sc", "Sc", "Ni", "Ni", "Ga", "Ga", "Sc", "Sc", "Ni", "Ni", "Ni", "Ni", "Ga", "Ga", "Sc", "Sc", "Ni", "Ni", "Ni", "Ni", "Ga", "Ga", "Sc", "Sc", "Ni", "Ni"], "cartesian_positions_angstrom": [[-1.535, 6.697, -12.405], [-1.535, 2.344, -12.405], [1.544, 6.703, -12.245], [1.544, 2.35, -12.245], [-3.17, 4.564, -12.224], [0.102, 0.214, -12.229], [2.987, 4.564, -12.224], [0.102, 4.568, -12.229], [-1.532, 4.512, -10.443], [4.625, 4.512, -10.443], [-2.969, 2.228, -10.215], [3.188, 2.228, -10.215], [-0.105, 6.579, -10.213], [-0.106, 2.226, -10.213], [-4.614, 4.383, -10.045], [1.543, 4.383, -10.045], [-3.096, 3.284, -8.454], [0.016, 7.639, -8.455], [3.061, 3.284, -8.454], [0.016, 3.286, -8.455], [-1.538, 2.226, -8.397], [-1.538, 6.58, -8.397], [1.539, 6.574, -8.371], [1.539, 2.22, -8.371], [3.09, 4.352, -6.946], [-0.011, 4.352, -6.946], [-0.011, -0.002, -6.946], [-3.068, 4.352, -6.946], [4.618, 5.434, -6.925], [-1.54, 5.433, -6.926], [1.539, 5.407, -6.921], [-4.618, 5.407, -6.921], [1.54, 6.534, -5.379], [-0.002, 3.265, -5.399], [-1.54, 6.53, -5.378], [-3.076, 3.265, -5.399], [-1.539, 2.177, -5.378], [3.08, 3.265, -5.399], [1.539, 2.18, -5.379], [-0.002, 7.618, -5.399], [-3.079, 4.354, -3.848], [1.539, 5.442, -3.848], [0.0, 0.0, -3.848], [-1.539, 5.442, -3.848], [0.0, 4.354, -3.848], [-1.539, 1.088, -3.848], [3.079, 4.354, -3.848], [1.539, 1.088, -3.848], [-1.539, 6.531, -2.309], [-3.079, 3.265, -2.309], [1.539, 2.177, -2.309], [0.0, 7.619, -2.309], [1.539, 6.531, -2.309], [0.0, 3.265, -2.309], [-1.539, 2.177, -2.309], [3.079, 3.265, -2.309], [-6.157, 4.354, -0.77], [-1.539, 5.442, -0.77], [3.079, 4.354, -0.77], [1.539, 1.088, -0.77], [-3.079, 4.354, -0.77], [1.539, 5.442, -0.77], [0.0, 4.354, -0.77], [-1.539, 1.088, -0.77], [1.539, 2.177, 0.77], [0.0, 7.619, 0.77], [-1.539, 2.177, 0.77], [3.079, 3.265, 0.77], [-1.539, 6.531, 0.77], [-3.079, 3.265, 0.77], [1.539, 6.531, 0.77], [0.0, 3.265, 0.77], [3.079, 4.354, 2.309], [1.539, 1.088, 2.309], [0.0, 4.354, 2.309], [-1.539, 1.088, 2.309], [-6.157, 4.354, 2.309], [-1.539, 5.442, 2.309], [-3.079, 4.354, 2.309], [1.539, 5.442, 2.309], [-1.539, 2.177, 3.848], [3.079, 3.265, 3.848], [1.539, 6.531, 3.848], [0.0, 3.265, 3.848], [1.539, 2.177, 3.848], [0.0, 7.619, 3.848], [-1.539, 6.531, 3.848], [-3.079, 3.265, 3.848], [0.0, 4.353, 5.378], [-1.539, 1.087, 5.398], [-3.079, 4.356, 5.379], [1.538, 5.441, 5.398], [3.078, 4.356, 5.38], [-4.62, 5.44, 5.398], [-0.001, -0.001, 5.378], [-1.538, 5.44, 5.398], [3.078, 3.229, 6.92], [-3.079, 3.229, 6.919], [-0.001, 7.608, 6.924], [-0.0, 3.255, 6.924], [1.528, 2.174, 6.946], [1.528, 6.527, 6.946], [-1.529, 6.526, 6.946], [-1.529, 2.173, 6.947], [3.077, 4.39, 8.375], [-3.08, 4.39, 8.375], [-0.001, 0.045, 8.395], [-0.001, 4.399, 8.395], [1.554, 5.459, 8.455], [1.554, 1.105, 8.455], [-1.557, 5.458, 8.456], [-1.557, 1.105, 8.456], [-3.076, 2.198, 10.05], [3.081, 2.198, 10.05], [-4.725, 4.396, 10.21], [1.432, 4.396, 10.21], [4.728, 4.397, 10.212], [-1.429, 4.397, 10.212], [0.004, 2.321, 10.441], [0.004, 6.675, 10.441], [-1.634, 6.725, 12.228], [-1.634, 2.371, 12.228], [1.639, 6.728, 12.23], [1.639, 2.374, 12.23], [3.08, 4.509, 12.243], [-3.077, 4.509, 12.243], [0.001, 0.15, 12.405], [0.001, 4.504, 12.405], [4.558, 4.47, 14.408], [-1.599, 4.47, 14.408], [0.003, 6.667, 14.366], [0.002, 2.314, 14.366], [3.082, 2.297, 14.382], [-3.075, 2.297, 14.382], [1.603, 4.464, 14.407], [-4.554, 4.464, 14.407], [1.501, 6.643, 16.454], [1.501, 2.29, 16.454], [3.08, 4.471, 16.455], [-3.077, 4.471, 16.455], [0.003, 4.474, 16.454], [0.003, 0.121, 16.454], [-1.496, 6.639, 16.455], [-1.496, 2.285, 16.455], [4.559, 4.472, 18.501], [-1.598, 4.472, 18.501], [0.002, 6.668, 18.541], [0.002, 2.314, 18.541], [3.082, 2.299, 18.525], [-3.075, 2.299, 18.526], [1.602, 4.468, 18.503], [-4.555, 4.468, 18.503]]}, "structure_relaxed_in_r2scan": {"lattice_angstrom": [[6.157, 4.354, 0.0], [-6.157, 4.354, 0.0], [1.538, 2.232, 32.891]], "species": ["Sc", "Sc", "Ga", "Ga", "Ni", "Ni", "Ni", "Ni", "Ga", "Ga", "Ni", "Ni", "Ni", "Ni", "Sc", "Sc", "C", "C", "C", "C", "Si", "Si", "Si", "Si", "Si", "Si", "Si", "Si", "C", "C", "C", "C", "Si", "C", "Si", "C", "Si", "C", "Si", "C", "Si", "C", "Si", "C", "Si", "C", "Si", "C", "Si", "C", "Si", "C", "Si", "C", "Si", "C", "Si", "C", "Si", "C", "Si", "C", "Si", "C", "Si", "C", "Si", "C", "Si", "C", "Si", "C", "Si", "C", "Si", "C", "Si", "C", "Si", "C", "Si", "C", "Si", "C", "Si", "C", "Si", "C", "Si", "C", "Si", "C", "Si", "C", "Si", "C", "C", "C", "C", "C", "Si", "Si", "Si", "Si", "Si", "Si", "Si", "Si", "C", "C", "C", "C", "Sc", "Sc", "Ni", "Ni", "Ni", "Ni", "Ga", "Ga", "Ni", "Ni", "Ni", "Ni", "Ga", "Ga", "Sc", "Sc", "Ni", "Ni", "Ga", "Ga", "Sc", "Sc", "Ni", "Ni", "Ni", "Ni", "Ga", "Ga", "Sc", "Sc", "Ni", "Ni", "Ni", "Ni", "Ga", "Ga", "Sc", "Sc", "Ni", "Ni"], "cartesian_positions_angstrom": [[-1.537, 6.672, -12.398], [-1.537, 2.319, -12.398], [1.542, 6.684, -12.252], [1.542, 2.33, -12.252], [-3.204, 4.543, -12.242], [0.131, 0.189, -12.243], [2.954, 4.543, -12.242], [0.131, 4.543, -12.243], [-1.536, 4.535, -10.487], [4.621, 4.535, -10.487], [-2.984, 2.238, -10.189], [3.173, 2.238, -10.189], [-0.091, 6.592, -10.189], [-0.091, 2.239, -10.189], [-4.615, 4.376, -10.074], [1.542, 4.376, -10.074], [-3.098, 3.282, -8.443], [0.021, 7.636, -8.443], [3.058, 3.282, -8.444], [0.021, 3.282, -8.443], [-1.539, 2.231, -8.396], [-1.539, 6.585, -8.396], [1.54, 6.571, -8.368], [1.54, 2.217, -8.368], [3.087, 4.356, -6.951], [-0.008, 4.355, -6.95], [-0.009, 0.002, -6.95], [-3.069, 4.356, -6.951], [4.618, 5.437, -6.92], [-1.538, 5.437, -6.92], [1.539, 5.41, -6.904], [-4.617, 5.409, -6.905], [1.539, 6.539, -5.382], [-0.001, 3.268, -5.392], [-1.54, 6.535, -5.384], [-3.077, 3.269, -5.392], [-1.539, 2.181, -5.384], [3.079, 3.269, -5.392], [1.54, 2.184, -5.383], [-0.002, 7.623, -5.392], [-3.079, 4.354, -3.848], [1.539, 5.442, -3.848], [0.0, 0.0, -3.848], [-1.539, 5.442, -3.848], [0.0, 4.354, -3.848], [-1.539, 1.088, -3.848], [3.079, 4.354, -3.848], [1.539, 1.088, -3.848], [-1.539, 6.531, -2.309], [-3.079, 3.265, -2.309], [1.539, 2.177, -2.309], [0.0, 7.619, -2.309], [1.539, 6.531, -2.309], [0.0, 3.265, -2.309], [-1.539, 2.177, -2.309], [3.079, 3.265, -2.309], [-6.157, 4.354, -0.77], [-1.539, 5.442, -0.77], [3.079, 4.354, -0.77], [1.539, 1.088, -0.77], [-3.079, 4.354, -0.77], [1.539, 5.442, -0.77], [0.0, 4.354, -0.77], [-1.539, 1.088, -0.77], [1.539, 2.177, 0.77], [0.0, 7.619, 0.77], [-1.539, 2.177, 0.77], [3.079, 3.265, 0.77], [-1.539, 6.531, 0.77], [-3.079, 3.265, 0.77], [1.539, 6.531, 0.77], [0.0, 3.265, 0.77], [3.079, 4.354, 2.309], [1.539, 1.088, 2.309], [0.0, 4.354, 2.309], [-1.539, 1.088, 2.309], [-6.157, 4.354, 2.309], [-1.539, 5.442, 2.309], [-3.079, 4.354, 2.309], [1.539, 5.442, 2.309], [-1.539, 2.177, 3.848], [3.079, 3.265, 3.848], [1.539, 6.531, 3.848], [0.0, 3.265, 3.848], [1.539, 2.177, 3.848], [0.0, 7.619, 3.848], [-1.539, 6.531, 3.848], [-3.079, 3.265, 3.848], [0.001, 4.358, 5.385], [-1.536, 1.093, 5.393], [-3.077, 4.363, 5.383], [1.539, 5.446, 5.393], [3.08, 4.363, 5.383], [-4.618, 5.446, 5.393], [0.001, 0.004, 5.385], [-1.536, 5.446, 5.393], [3.079, 3.233, 6.906], [-3.079, 3.233, 6.906], [0.0, 7.615, 6.922], [0.0, 3.261, 6.922], [1.531, 2.179, 6.952], [1.531, 6.533, 6.952], [-1.53, 6.533, 6.952], [-1.53, 2.18, 6.952], [3.079, 4.395, 8.37], [-3.078, 4.395, 8.37], [0.0, 0.054, 8.398], [0.0, 4.408, 8.398], [1.56, 5.459, 8.445], [1.56, 1.105, 8.445], [-1.56, 5.459, 8.446], [-1.56, 1.105, 8.446], [-3.077, 2.202, 10.075], [3.08, 2.202, 10.075], [-4.708, 4.417, 10.192], [1.449, 4.417, 10.192], [4.71, 4.416, 10.192], [-1.447, 4.416, 10.192], [0.002, 2.364, 10.49], [0.002, 6.718, 10.49], [-1.666, 6.727, 12.245], [-1.666, 2.373, 12.245], [1.668, 6.726, 12.246], [1.668, 2.373, 12.246], [3.08, 4.517, 12.258], [-3.077, 4.517, 12.258], [0.001, 0.156, 12.402], [0.001, 4.51, 12.402], [4.537, 4.454, 14.402], [-1.62, 4.454, 14.402], [0.002, 6.657, 14.349], [0.002, 2.303, 14.349], [3.08, 2.278, 14.416], [-3.077, 2.278, 14.416], [1.624, 4.454, 14.401], [-4.534, 4.454, 14.401], [1.444, 6.563, 16.449], [1.444, 2.209, 16.449], [3.08, 4.45, 16.448], [-3.077, 4.45, 16.448], [0.002, 4.428, 16.448], [0.002, 0.074, 16.448], [-1.44, 6.563, 16.449], [-1.44, 2.209, 16.449], [4.536, 4.47, 18.494], [-1.622, 4.47, 18.494], [0.002, 6.679, 18.547], [0.002, 2.325, 18.547], [3.081, 2.294, 18.48], [-3.076, 2.294, 18.48], [1.625, 4.47, 18.494], [-4.532, 4.47, 18.494]]}}, {"contact_face": "(100)", "contact_strains_percent": [2.8, -3.0], "area_angstrom2": 53.6, "formula": "C53Ga15Ni31Sc16Si56", "electron_barrier_eV": 0.71, "hole_barrier_eV": 1.52, "interface_energy_J_per_m2": 1.68, "rough_electron_barriers_at_the_semiconductors_upper_and_lower_faces_from_the_field_in_its_middle_eV": [0.65, 0.76], "k_mesh": [6, 4, 1], "largest_force_eV_per_angstrom": 0.06, "relaxation_settled": true, "thickest_mixed_layer_angstrom": 0.1, "contact_atoms": 62, "contact_atoms_over_3.6_angstrom_from_the_semiconductors": 43, "structure_from_the_learned_potential": {"lattice_angstrom": [[-6.157, 0.0, 0.0], [-3.079, -8.707, 0.0], [0.776, 1.013, 37.365]], "species": ["Ni", "Ni", "Ni", "Ni", "Ni", "Ni", "Sc", "Ga", "Ga", "Ga", "Sc", "Sc", "Ni", "Ni", "Ni", "Ni", "Ni", "Ni", "Si", "Sc", "Si", "Si", "C", "Si", "Si", "C", "Si", "Si", "C", "C", "C", "Si", "Si", "C", "Si", "C", "Si", "C", "Si", "C", "C", "Si", "C", "Si", "Si", "C", "C", "Si", "Si", "C", "Si", "C", "Si", "C", "Si", "C", "Si", "C", "Si", "C", "Si", "C", "Si", "C", "Si", "C", "Si", "C", "Si", "C", "Si", "C", "Si", "C", "Si", "C", "Si", "C", "Si", "C", "Si", "C", "Si", "C", "Si", "C", "Si", "C", "Si", "C", "Si", "C", "Si", "C", "Si", "C", "Si", "C", "Si", "C", "Si", "C", "Si", "C", "Si", "C", "Si", "C", "Si", "C", "Si", "C", "C", "C", "Si", "Si", "Si", "C", "C", "Si", "Si", "C", "C", "Si", "Si", "C", "Si", "C", "Ni", "Sc", "Ga", "Sc", "Sc", "Ga", "Ga", "Ni", "Ni", "Ni", "Ni", "Ni", "Ni", "Sc", "Ga", "Sc", "Ga", "Sc", "Ga", "Ni", "Ni", "Ni", "Ni", "Ni", "Ni", "Sc", "Ga", "Sc", "Ga", "Sc", "Ga", "Ni", "Ni", "Ni", "Ni", "Ni", "Ni", "Sc", "Ga", "Sc", "Ga", "Sc", "Ga"], "cartesian_positions_angstrom": [[-3.873, -1.816, -16.394], [-3.897, -4.595, -16.301], [-0.938, -1.729, -16.202], [-7.023, -4.614, -16.134], [-3.904, -7.463, -16.153], [-6.768, -7.353, -16.046], [-5.251, -0.342, -14.884], [-5.572, -3.154, -14.891], [-2.31, -6.002, -14.713], [-2.236, -0.201, -14.631], [-2.562, -3.131, -14.593], [-5.232, -5.934, -14.464], [-7.072, -7.529, -13.347], [-0.699, -1.717, -13.356], [-3.581, -7.592, -13.254], [-6.959, -4.492, -13.21], [-3.047, -0.948, -12.324], [-2.995, -5.162, -12.319], [-5.317, -0.522, -12.16], [-4.808, -3.298, -12.088], [-1.908, -2.854, -11.825], [-4.636, -6.518, -11.586], [-6.112, -5.352, -11.546], [-7.608, -6.475, -11.454], [-3.082, -0.019, -10.119], [-4.604, -7.61, -10.036], [-3.121, -4.38, -10.012], [-9.178, -8.638, -10.012], [-1.561, -3.307, -9.999], [-4.656, -3.322, -9.94], [-7.649, -7.549, -9.926], [-6.179, -4.366, -9.922], [-1.547, -2.161, -8.521], [-3.084, -1.084, -8.529], [-4.618, -2.186, -8.513], [-6.153, -1.082, -8.511], [-4.624, -6.544, -8.462], [-3.083, -5.469, -8.463], [-7.688, -6.518, -8.403], [-6.155, -5.46, -8.414], [-1.538, -3.248, -6.952], [-6.16, -8.72, -6.951], [-4.62, -7.634, -6.933], [-3.08, -8.719, -6.936], [-3.083, -4.34, -6.939], [-4.615, -3.242, -6.923], [-7.699, -7.635, -6.906], [-6.149, -4.336, -6.912], [-7.697, -6.531, -5.382], [-6.158, -1.092, -5.391], [-4.618, -6.533, -5.393], [-3.078, -1.088, -5.396], [-4.616, -2.174, -5.387], [-6.157, -5.44, -5.384], [-1.541, -2.177, -5.397], [-3.078, -5.439, -5.397], [-6.157, -4.354, -3.848], [-7.696, -7.619, -3.848], [-3.079, -4.354, -3.848], [-4.618, -7.619, -3.848], [-3.079, 0.0, -3.848], [-4.618, -3.265, -3.848], [0.0, 0.0, -3.848], [-1.539, -3.265, -3.848], [-4.618, -2.177, -2.309], [-6.157, -5.442, -2.309], [-1.539, -2.177, -2.309], [-3.079, -5.442, -2.309], [-4.618, -6.531, -2.309], [-3.079, -1.088, -2.309], [-7.696, -6.531, -2.309], [-6.157, -1.088, -2.309], [-3.079, 0.0, -0.77], [-4.618, -3.265, -0.77], [0.0, 0.0, -0.77], [-1.539, -3.265, -0.77], [-3.079, -4.354, -0.77], [-4.618, -7.619, -0.77], [-6.157, -4.354, -0.77], [-7.696, -7.619, -0.77], [-4.618, -6.531, 0.77], [-3.079, -1.088, 0.77], [-7.696, -6.531, 0.77], [-6.157, -1.088, 0.77], [-1.539, -2.177, 0.77], [-3.079, -5.442, 0.77], [-4.618, -2.177, 0.77], [-6.157, -5.442, 0.77], [-3.079, -4.354, 2.309], [-4.618, -7.619, 2.309], [-6.157, -4.354, 2.309], [-7.696, -7.619, 2.309], [0.0, 0.0, 2.309], [-1.539, -3.265, 2.309], [-3.079, 0.0, 2.309], [-4.618, -3.265, 2.309], [-1.539, -2.177, 3.848], [-3.079, -5.442, 3.848], [-4.618, -2.177, 3.848], [-6.157, -5.442, 3.848], [-7.696, -6.531, 3.848], [-6.157, -1.088, 3.848], [-4.618, -6.531, 3.848], [-3.079, -1.088, 3.848], [0.006, -0.002, 5.39], [-1.538, -3.262, 5.375], [-3.083, -0.004, 5.385], [-4.622, -3.264, 5.42], [-6.161, -4.341, 5.368], [-7.696, -7.622, 5.385], [-3.076, -4.349, 5.391], [-4.615, -7.623, 5.402], [-3.086, -1.139, 6.908], [-6.162, -5.441, 6.887], [-1.533, -2.183, 6.923], [-4.621, -6.498, 6.932], [-7.694, -6.537, 6.931], [-3.069, -5.444, 6.94], [-6.157, -1.09, 6.954], [-4.624, -2.213, 7.015], [-3.097, -0.025, 8.396], [-1.508, -3.23, 8.418], [-4.69, -7.604, 8.441], [-6.197, -4.33, 8.422], [-3.121, -8.619, 8.433], [-7.682, -7.642, 8.446], [-2.98, -4.311, 8.456], [-4.601, -3.319, 8.606], [-6.208, -6.422, 9.444], [-1.557, -2.096, 10.348], [-4.642, -2.163, 10.596], [-4.555, -4.941, 10.628], [-7.79, -8.053, 10.69], [-7.782, -5.103, 10.74], [-4.66, -7.882, 10.777], [-6.296, -3.5, 12.105], [-2.989, -3.463, 12.12], [-6.204, -6.49, 12.161], [-3.019, -0.77, 12.147], [-6.311, -0.77, 12.179], [-3.135, -6.535, 12.232], [-4.659, -2.144, 13.592], [-4.669, -5.026, 13.63], [-7.74, -5.036, 13.662], [-7.731, -7.973, 13.658], [-4.682, -7.965, 13.683], [-1.578, -2.144, 13.717], [-6.181, -0.706, 15.167], [-3.121, -6.501, 15.138], [-6.21, -6.493, 15.153], [-6.175, -3.594, 15.149], [-3.146, -3.588, 15.148], [-3.16, -0.704, 15.186], [-1.591, -2.154, 16.656], [-4.666, -7.95, 16.652], [-7.745, -7.943, 16.66], [-7.748, -5.047, 16.647], [-4.652, -5.053, 16.646], [-4.668, -2.148, 16.651], [-3.114, -0.688, 18.149], [-6.192, -6.485, 18.138], [-3.122, -6.497, 18.158], [-3.122, -3.621, 18.168], [-6.217, -3.628, 18.12], [-6.249, -0.672, 18.144], [-4.714, -2.145, 19.603], [-7.756, -7.954, 19.625], [-4.681, -7.911, 19.678], [-4.656, -5.022, 19.678], [-7.708, -5.083, 19.675], [-1.556, -2.182, 19.631]]}, "structure_relaxed_in_r2scan": {"lattice_angstrom": [[-6.157, 0.0, 0.0], [-3.079, -8.707, 0.0], [0.826, 1.088, 37.384]], "species": ["Ni", "Ni", "Ni", "Ni", "Ni", "Ni", "Sc", "Ga", "Ga", "Ga", "Sc", "Sc", "Ni", "Ni", "Ni", "Ni", "Ni", "Ni", "Si", "Sc", "Si", "Si", "C", "Si", "Si", "C", "Si", "Si", "C", "C", "C", "Si", "Si", "C", "Si", "C", "Si", "C", "Si", "C", "C", "Si", "C", "Si", "Si", "C", "C", "Si", "Si", "C", "Si", "C", "Si", "C", "Si", "C", "Si", "C", "Si", "C", "Si", "C", "Si", "C", "Si", "C", "Si", "C", "Si", "C", "Si", "C", "Si", "C", "Si", "C", "Si", "C", "Si", "C", "Si", "C", "Si", "C", "Si", "C", "Si", "C", "Si", "C", "Si", "C", "Si", "C", "Si", "C", "Si", "C", "Si", "C", "Si", "C", "Si", "C", "Si", "C", "Si", "C", "Si", "C", "Si", "C", "C", "C", "Si", "Si", "Si", "C", "C", "Si", "Si", "C", "C", "Si", "Si", "C", "Si", "C", "Ni", "Sc", "Ga", "Sc", "Sc", "Ga", "Ga", "Ni", "Ni", "Ni", "Ni", "Ni", "Ni", "Sc", "Ga", "Sc", "Ga", "Sc", "Ga", "Ni", "Ni", "Ni", "Ni", "Ni", "Ni", "Sc", "Ga", "Sc", "Ga", "Sc", "Ga", "Ni", "Ni", "Ni", "Ni", "Ni", "Ni", "Sc", "Ga", "Sc", "Ga", "Sc", "Ga"], "cartesian_positions_angstrom": [[-3.988, -1.943, -16.462], [-3.91, -4.657, -16.325], [-0.989, -1.686, -16.173], [-7.042, -4.562, -16.096], [-3.948, -7.452, -16.162], [-6.575, -7.107, -15.831], [-5.154, -0.288, -14.952], [-5.598, -3.095, -14.864], [-2.304, -5.957, -14.699], [-2.193, -0.096, -14.557], [-2.617, -3.102, -14.58], [-5.112, -5.804, -14.313], [-7.057, -7.485, -13.319], [-0.749, -1.613, -13.348], [-3.465, -7.536, -13.197], [-6.941, -4.431, -13.22], [-3.048, -0.919, -12.31], [-2.991, -5.101, -12.301], [-5.295, -0.489, -12.176], [-4.843, -3.22, -12.063], [-1.899, -2.82, -11.812], [-4.633, -6.515, -11.57], [-6.122, -5.362, -11.564], [-7.651, -6.474, -11.437], [-3.094, -0.021, -10.113], [-4.611, -7.618, -10.041], [-3.114, -4.392, -10.006], [-9.179, -8.641, -10.014], [-1.559, -3.314, -10.001], [-4.655, -3.347, -9.925], [-7.657, -7.549, -9.922], [-6.181, -4.38, -9.926], [-1.547, -2.166, -8.52], [-3.085, -1.089, -8.528], [-4.62, -2.19, -8.507], [-6.154, -1.086, -8.513], [-4.629, -6.554, -8.455], [-3.087, -5.479, -8.456], [-7.692, -6.526, -8.394], [-6.162, -5.467, -8.414], [-1.54, -3.255, -6.954], [-6.162, -8.725, -6.951], [-4.622, -7.64, -6.93], [-3.081, -8.723, -6.938], [-3.087, -4.345, -6.938], [-4.616, -3.247, -6.924], [-7.7, -7.64, -6.902], [-6.15, -4.338, -6.915], [-7.697, -6.534, -5.381], [-6.16, -1.094, -5.392], [-4.619, -6.535, -5.392], [-3.078, -1.091, -5.395], [-4.616, -2.176, -5.388], [-6.158, -5.441, -5.385], [-1.542, -2.181, -5.398], [-3.079, -5.442, -5.394], [-6.157, -4.354, -3.848], [-7.696, -7.619, -3.848], [-3.079, -4.354, -3.848], [-4.618, -7.619, -3.848], [-3.079, 0.0, -3.848], [-4.618, -3.265, -3.848], [0.0, 0.0, -3.848], [-1.539, -3.265, -3.848], [-4.618, -2.177, -2.309], [-6.157, -5.442, -2.309], [-1.539, -2.177, -2.309], [-3.079, -5.442, -2.309], [-4.618, -6.531, -2.309], [-3.079, -1.088, -2.309], [-7.696, -6.531, -2.309], [-6.157, -1.088, -2.309], [-3.079, 0.0, -0.77], [-4.618, -3.265, -0.77], [0.0, 0.0, -0.77], [-1.539, -3.265, -0.77], [-3.079, -4.354, -0.77], [-4.618, -7.619, -0.77], [-6.157, -4.354, -0.77], [-7.696, -7.619, -0.77], [-4.618, -6.531, 0.77], [-3.079, -1.088, 0.77], [-7.696, -6.531, 0.77], [-6.157, -1.088, 0.77], [-1.539, -2.177, 0.77], [-3.079, -5.442, 0.77], [-4.618, -2.177, 0.77], [-6.157, -5.442, 0.77], [-3.079, -4.354, 2.309], [-4.618, -7.619, 2.309], [-6.157, -4.354, 2.309], [-7.696, -7.619, 2.309], [0.0, 0.0, 2.309], [-1.539, -3.265, 2.309], [-3.079, 0.0, 2.309], [-4.618, -3.265, 2.309], [-1.539, -2.177, 3.848], [-3.079, -5.442, 3.848], [-4.618, -2.177, 3.848], [-6.157, -5.442, 3.848], [-7.696, -6.531, 3.848], [-6.157, -1.088, 3.848], [-4.618, -6.531, 3.848], [-3.079, -1.088, 3.848], [0.013, -0.001, 5.391], [-1.535, -3.267, 5.365], [-3.082, -0.008, 5.391], [-4.619, -3.271, 5.416], [-6.157, -4.352, 5.367], [-7.693, -7.62, 5.389], [-3.074, -4.36, 5.402], [-4.611, -7.629, 5.404], [-3.083, -1.149, 6.912], [-6.148, -5.454, 6.876], [-1.52, -2.183, 6.901], [-4.62, -6.527, 6.949], [-7.684, -6.545, 6.944], [-3.069, -5.462, 6.959], [-6.143, -1.091, 6.947], [-4.617, -2.223, 7.004], [-3.106, -0.061, 8.427], [-1.485, -3.246, 8.373], [-4.692, -7.641, 8.478], [-6.184, -4.358, 8.422], [-3.09, -8.631, 8.439], [-7.655, -7.638, 8.476], [-2.963, -4.319, 8.475], [-4.593, -3.32, 8.616], [-6.237, -6.388, 9.514], [-1.512, -2.051, 10.202], [-4.623, -2.097, 10.474], [-4.564, -4.834, 10.636], [-7.816, -8.002, 10.723], [-7.846, -5.066, 10.714], [-4.64, -7.721, 10.786], [-6.385, -3.421, 12.085], [-2.891, -3.331, 12.033], [-6.222, -6.414, 12.207], [-2.899, -0.756, 11.938], [-6.43, -0.742, 12.037], [-3.168, -6.451, 12.308], [-4.653, -2.059, 13.451], [-4.693, -4.949, 13.617], [-7.76, -4.933, 13.681], [-7.755, -7.901, 13.64], [-4.727, -7.951, 13.664], [-1.596, -2.067, 13.722], [-6.133, -0.67, 15.138], [-3.164, -6.451, 15.094], [-6.235, -6.459, 15.165], [-6.105, -3.471, 15.08], [-3.223, -3.494, 15.142], [-3.265, -0.679, 15.158], [-1.608, -2.092, 16.621], [-4.684, -7.909, 16.639], [-7.791, -7.902, 16.669], [-7.774, -4.998, 16.624], [-4.664, -5.0, 16.636], [-4.699, -2.091, 16.686], [-3.096, -0.638, 18.19], [-6.223, -6.445, 18.045], [-3.141, -6.451, 18.209], [-3.071, -3.589, 18.166], [-6.289, -3.584, 18.11], [-6.349, -0.599, 18.177], [-4.762, -2.122, 19.592], [-7.825, -7.944, 19.609], [-4.786, -7.803, 19.771], [-4.65, -4.959, 19.631], [-7.637, -5.073, 19.723], [-1.534, -2.133, 19.65]]}}], "notes_on_the_results": {"notes": ["the search could add or remove atoms at the chemical potentials given, as if from a reservoir, and the interface energy includes what that gained; had the two crystals been their only source, with pure elements left over, the same cells would give 1.82 J/m², or less if those elements reacted in turn"]}, "run_times": ["structure search with the learned potential PET-MAD, 2 runs (152 to 171 atoms): 620 to 646 s each on 16 vCPUs (AMD EPYC).", "r²SCAN relaxation in our DFT code, 2 runs (152 to 171 atoms): 86 to 185 s each on 16 vCPUs (Intel Xeon).", "r²SCAN single point in our DFT code (152 atoms): 481 s on 16 vCPUs (AMD EPYC).", "r²SCAN single point in our DFT code (171 atoms): 311 s on 16 vCPUs (AMD EPYC)."]}